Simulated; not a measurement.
{"material": "amorphous Y₀.₈Zr₀.₂O₁.₆ on GaSb", "family": "amorphous insulators on silicon, germanium and other cubic channels", "design": {"channel": "GaSb", "host": "Y", "guest": "Zr", "share": 0.2, "nitrogen": 0}, "what": "one periodic stack of amorphous Y₀.₈Zr₀.₂O₁.₆ and GaSb(001), with two interfaces", "formula": "Ga48Y44Zr11O100Sb40", "method": "A stack is periodic, with two abrupt interfaces on GaSb(001), and has no native oxide, interlayer, hydrogen or fixed charge. Both of the channel's faces end in Ga. The insulator has just enough extra anions to take the electrons of the faces' cut bonds. The insulator was melted and quenched between the faces by the learned potential PET-MAD, with every mass set to 25 u, under restraints that keep the channel whole, its back bonds free of anions, the anions apart and the film unpolarised. Then r²SCAN relaxed it for up to about eight steps at one k-point, with the channel's inner planes held, and lined up the two sides by the potentials at their atoms. The insulator's edges are medians over 6 cells of the glass alone, which PET-MAD quenched and r²SCAN relaxed. They are from PBE0 with 1/ε∞ of exact exchange, in one snapshot of PET-MAD's zero-point and 300 K vibrations. The channel's edges are HSE06's at r²SCAN's lattice, with the valence edge raised as spin–orbit coupling raises r²SCAN's. The code is our DFT code, but for the channel's lattice and spin–orbit shift and the glass's ε∞, which are VASP's.", "check_against_measurements": {"summary": "This method failed its check, against internal photoemission from one group on 12 channels and photoemission from seven groups on silicon. Between channels, a change in the insulator's conduction edge over the channel's valence edge was 0.68 eV off (root mean square), where 0.5 was allowed and predicting no change gives 0.70. A change of insulator was 0.69 eV off for electrons, against 0.64, and 0.87 for holes, against 0.92. Without silica, both were about twice as far off as predicting no change. Against internal photoemission, the conduction edges of insulators other than silica lay 0.5 eV too low on silicon, on average, and 0.5 eV too high on germanium. Barriers for holes were 0.7 eV too high on average, and Al₂O₃'s and HfO₂'s on silicon 0.9 to 2.3 eV too high. Nine of the alloy channels weren't compared, SiGe among them. The channel's gap, which the barrier for electrons subtracts, is unchecked, as are the density, the permittivity and the bonds.", "properties": {}}, "caveats": ["The potential feels no long-range field, and it sets where the ions near the interface end up, and so the interface's dipole. Melting eight pairs again in r²SCAN moved their mean barriers by up to 0.7 eV, and the standard errors leave that out.", "A stack has a gap if r²SCAN gives it over 0.3 eV at its one k-point. The others are averaged in, and the mean is unsound if they are the majority.", "By our own rule, a cell is partly crystallised if its cations' strongest Bragg peak is over half a perfect crystal's. Glassy ones have 0.15 to 0.4 of it, and some lie between.", "The hybrid's gaps of these glasses can miss those of real films by about 2 eV either way. Silica's is 9.9 eV against a measured 8.9 (Afanas'ev and Stesmans, 2000)."], "this_stack": {"electron_barrier_ev": 2.038, "hole_barrier_ev": 3.052, "r2scan_gap_at_one_k_point_ev": 1.068}, "mean_of_all_stacks": {"electron_barrier_ev": 1.98, "hole_barrier_ev": 3.11, "percent_with_a_gap": 100.0}, "partly_crystallised": false, "strongest_bragg_peak_of_the_cations": 0.188, "mean_atom_of_the_channel_faces": {"bonds_to_insulator_anions": 2.0, "bonds_to_insulator_cations": 0.0, "bonds_along_the_face": 0.0, "share_with_under_four_bonds": 0.0}, "largest_force_left_ev_angstrom": 0.082, "quench_ps": 13.8, "structure_from_learned_potential": {"lattice_angstrom": [[12.272, 0.0, 0.0], [0.0, 12.272, 0.0], [0.0, 0.0, 32.803]], "sites_fractional": [["Ga", 0.0479, 0.0158, 0.4698], ["Ga", 0.2136, 0.2201, 0.4686], ["Ga", 0.0461, 0.5628, 0.4677], ["Ga", 0.255, 0.751, 0.4611], ["Ga", 0.4546, 0.9536, 0.4673], ["Ga", 0.7623, 0.2382, 0.4772], ["Ga", 0.545, 0.5022, 0.4722], ["Ga", 0.7319, 0.7215, 0.4696], ["Sb", 0.1237, 0.3831, 0.4251], ["Sb", 0.3692, 0.1204, 0.4243], ["Sb", 0.1336, 0.8796, 0.4162], ["Sb", 0.3869, 0.6107, 0.4246], ["Sb", 0.6332, 0.3564, 0.4237], ["Sb", 0.8887, 0.1234, 0.4265], ["Sb", 0.6218, 0.8681, 0.4244], ["Sb", 0.8783, 0.6275, 0.4194], ["Ga", 0.9985, 0.2546, 0.3762], ["Ga", 0.2546, 0.0047, 0.3718], ["Ga", 0.9999, 0.7534, 0.3732], ["Ga", 0.254, 0.4985, 0.3757], ["Ga", 0.498, 0.2479, 0.3757], ["Ga", 0.7534, 0.001, 0.3779], ["Ga", 0.499, 0.7455, 0.3755], ["Ga", 0.75, 0.4945, 0.3755], ["Sb", 0.125, 0.125, 0.3273], ["Sb", 0.375, 0.375, 0.3273], ["Sb", 0.125, 0.625, 0.3273], ["Sb", 0.375, 0.875, 0.3273], ["Sb", 0.625, 0.125, 0.3273], ["Sb", 0.875, 0.375, 0.3273], ["Sb", 0.625, 0.625, 0.3273], ["Sb", 0.875, 0.875, 0.3273], ["Ga", 0.0, 0.0, 0.2806], ["Ga", 0.25, 0.25, 0.2806], ["Ga", 0.0, 0.5, 0.2806], ["Ga", 0.25, 0.75, 0.2806], ["Ga", 0.5, 0.0, 0.2806], ["Ga", 0.75, 0.25, 0.2806], ["Ga", 0.5, 0.5, 0.2806], ["Ga", 0.75, 0.75, 0.2806], ["Sb", 0.125, 0.375, 0.2338], ["Sb", 0.375, 0.125, 0.2338], ["Sb", 0.125, 0.875, 0.2338], ["Sb", 0.375, 0.625, 0.2338], ["Sb", 0.625, 0.375, 0.2338], ["Sb", 0.875, 0.125, 0.2338], ["Sb", 0.625, 0.875, 0.2338], ["Sb", 0.875, 0.625, 0.2338], ["Ga", 0.0, 0.25, 0.1871], ["Ga", 0.25, 0.0, 0.1871], ["Ga", 0.0, 0.75, 0.1871], ["Ga", 0.25, 0.5, 0.1871], ["Ga", 0.5, 0.25, 0.1871], ["Ga", 0.75, 0.0, 0.1871], ["Ga", 0.5, 0.75, 0.1871], ["Ga", 0.75, 0.5, 0.1871], ["Sb", 0.125, 0.125, 0.1403], ["Sb", 0.375, 0.375, 0.1403], ["Sb", 0.125, 0.625, 0.1403], ["Sb", 0.375, 0.875, 0.1403], ["Sb", 0.625, 0.125, 0.1403], ["Sb", 0.875, 0.375, 0.1403], ["Sb", 0.625, 0.625, 0.1403], ["Sb", 0.875, 0.875, 0.1403], ["Ga", 0.0063, 0.9939, 0.094], ["Ga", 0.2491, 0.2547, 0.0917], ["Ga", 0.0016, 0.5006, 0.0956], ["Ga", 0.2465, 0.7548, 0.093], ["Ga", 0.5004, 0.004, 0.0921], ["Ga", 0.7518, 0.2462, 0.0887], ["Ga", 0.4986, 0.5012, 0.0897], ["Ga", 0.742, 0.7531, 0.0936], ["Sb", 0.1363, 0.3988, 0.0461], ["Sb", 0.3669, 0.1228, 0.0438], ["Sb", 0.1235, 0.8746, 0.0431], ["Sb", 0.3751, 0.6481, 0.0418], ["Sb", 0.6225, 0.3752, 0.0382], ["Sb", 0.898, 0.1144, 0.0426], ["Sb", 0.6325, 0.8867, 0.0434], ["Sb", 0.8742, 0.6256, 0.0521], ["Ga", 0.0111, 0.281, 0.9996], ["Ga", 0.2511, 0.9922, 0.9936], ["Ga", 0.9881, 0.7459, 0.0009], ["Ga", 0.208, 0.5707, 0.9955], ["Ga", 0.4836, 0.2368, 0.9921], ["Ga", 0.8031, 0.9461, 0.9936], ["Ga", 0.4728, 0.8181, 0.9949], ["Ga", 0.8055, 0.4723, 0.0027], ["Y", 0.4218, 0.5156, 0.6889], ["O", 0.3613, 0.8406, 0.487], ["Zr", 0.6036, 0.0488, 0.5632], ["O", 0.2605, 0.2873, 0.5154], ["O", 0.9755, 0.208, 0.8484], ["Y", 0.9946, 0.5517, 0.921], ["O", 0.361, 0.8998, 0.9717], ["O", 0.6032, 0.7158, 0.5709], ["Y", 0.4635, 0.939, 0.8164], ["Y", 0.252, 0.6285, 0.8784], ["O", 0.1261, 0.2403, 0.6186], ["Y", 0.0586, 0.129, 0.9091], ["O", 0.6954, 0.0435, 0.6932], ["Y", 0.8338, 0.8189, 0.8996], ["Y", 0.0025, 0.8773, 0.7291], ["O", 0.8982, 0.7202, 0.7385], ["O", 0.6421, 0.7973, 0.7352], ["O", 0.3856, 0.1186, 0.6662], ["Y", 0.682, 0.4042, 0.6908], ["O", 0.7191, 0.3178, 0.9214], ["O", 0.653, 0.598, 0.4911], ["O", 0.8479, 0.9676, 0.7581], ["O", 0.8725, 0.8061, 0.8269], ["O", 0.0021, 0.7903, 0.6671], ["O", 0.4519, 0.5498, 0.6216], ["Y", 0.9539, 0.2922, 0.6355], ["Y", 0.7585, 0.2008, 0.9681], ["O", 0.2105, 0.3452, 0.8], ["O", 0.8705, 0.3376, 0.9945], ["Y", 0.9019, 0.3505, 0.7408], ["O", 0.5188, 0.159, 0.8629], ["O", 0.2143, 0.8033, 0.8806], ["O", 0.4039, 0.319, 0.9556], ["O", 0.5664, 0.4829, 0.918], ["Zr", 0.3703, 0.9745, 0.6264], ["O", 0.7852, 0.5545, 0.8416], ["O", 0.3498, 0.8977, 0.7691], ["O", 0.2678, 0.3121, 0.6807], ["Y", 0.3926, 0.4283, 0.8073], ["O", 0.9767, 0.0467, 0.69], ["Y", 0.0626, 0.3677, 0.8412], ["O", 0.5385, 0.9626, 0.6098], ["O", 0.9498, 0.4434, 0.7937], ["O", 0.7564, 0.1241, 0.852], ["O", 0.43, 0.8889, 0.6752], ["O", 0.1072, 0.7186, 0.584], ["O", 0.1887, 0.9984, 0.6248], ["Y", 0.2986, 0.8179, 0.7111], ["Y", 0.6113, 0.898, 0.6782], ["Y", 0.094, 0.6295, 0.6836], ["O", 0.9801, 0.9763, 0.8772], ["Zr", 0.7629, 0.665, 0.7097], ["O", 0.3255, 0.3285, 0.5916], ["Y", 0.7344, 0.5108, 0.9024], ["O", 0.7347, 0.1424, 0.5225], ["Y", 0.5357, 0.3103, 0.9057], ["O", 0.824, 0.5145, 0.6974], ["Y", 0.8815, 0.0299, 0.5551], ["Y", 0.4574, 0.8072, 0.5451], ["Zr", 0.1864, 0.3496, 0.7379], ["O", 0.5767, 0.1718, 0.9532], ["Y", 0.7553, 0.2922, 0.5678], ["O", 0.8902, 0.1834, 0.9257], ["O", 0.3914, 0.6362, 0.5484], ["O", 0.2547, 0.5427, 0.6594], ["O", 0.8789, 0.6467, 0.582], ["Y", 0.9144, 0.0564, 0.8175], ["O", 0.3531, 0.4106, 0.7409], ["O", 0.9707, 0.7043, 0.8929], ["O", 0.5125, 0.3374, 0.6773], ["O", 0.6882, 0.342, 0.8425], ["O", 0.7322, 0.9522, 0.5711], ["Y", 0.0565, 0.8283, 0.8487], ["O", 0.4829, 0.9185, 0.8871], ["O", 0.6044, 0.1997, 0.5894], ["Y", 0.4079, 0.2352, 0.7208], ["O", 0.7892, 0.3623, 0.5074], ["Y", 0.5365, 0.6688, 0.7642], ["O", 0.1877, 0.2326, 0.8783], ["O", 0.5178, 0.9739, 0.5188], ["O", 0.9151, 0.4116, 0.8846], ["O", 0.3751, 0.6566, 0.7326], ["O", 0.3068, 0.0259, 0.8407], ["O", 0.6904, 0.8908, 0.8685], ["O", 0.7016, 0.6928, 0.9009], ["Y", 0.2241, 0.1722, 0.5665], ["O", 0.8832, 0.175, 0.5919], ["O", 0.7288, 0.7669, 0.6584], ["O", 0.244, 0.1713, 0.7436], ["O", 0.8115, 0.7391, 0.5164], ["O", 0.6091, 0.013, 0.7939], ["O", 0.1746, 0.9603, 0.7143], ["O", 0.1971, 0.5024, 0.5791], ["Zr", 0.5631, 0.7648, 0.8851], ["Y", 0.319, 0.4408, 0.537], ["Y", 0.7974, 0.5371, 0.5318], ["O", 0.4577, 0.2425, 0.7869], ["Zr", 0.089, 0.8509, 0.6231], ["O", 0.1255, 0.5024, 0.7329], ["O", 0.9822, 0.9364, 0.5095], ["O", 0.712, 0.3631, 0.7538], ["Y", 0.1522, 0.1178, 0.6816], ["O", 0.5952, 0.5633, 0.7057], ["O", 0.7444, 0.0113, 0.9482], ["Zr", 0.6978, 0.4714, 0.801], ["O", 0.0867, 0.6666, 0.8182], ["O", 0.4259, 0.666, 0.8908], ["Y", 0.3079, 0.9323, 0.9046], ["O", 0.544, 0.5152, 0.8007], ["O", 0.0801, 0.6375, 0.9755], ["O", 0.2116, 0.759, 0.6537], ["O", 0.1969, 0.033, 0.9428], ["O", 0.2802, 0.5392, 0.9459], ["Y", 0.2058, 0.6184, 0.7733], ["O", 0.8577, 0.1858, 0.7668], ["O", 0.6753, 0.4689, 0.5769], ["O", 0.9497, 0.8794, 0.5867], ["O", 0.8373, 0.5413, 0.9545], ["O", 0.8897, 0.8345, 0.9711], ["O", 0.1354, 0.1149, 0.499], ["Y", 0.6291, 0.1887, 0.8073], ["O", 0.4915, 0.4557, 0.5226], ["Y", 0.2839, 0.6598, 0.6037], ["O", 0.0547, 0.4575, 0.644], ["O", 0.7276, 0.6207, 0.7705], ["O", 0.061, 0.9508, 0.794], ["O", 0.1401, 0.7397, 0.7334], ["Y", 0.7681, 0.7798, 0.5928], ["O", 0.8227, 0.2672, 0.6837], ["Y", 0.9084, 0.6353, 0.8026], ["O", 0.5339, 0.7469, 0.9519], ["Y", 0.3364, 0.202, 0.8405], ["Y", 0.6296, 0.0384, 0.8967], ["Y", 0.4553, 0.2361, 0.6223], ["O", 0.3776, 0.1015, 0.5824], ["O", 0.5499, 0.7779, 0.8197], ["O", 0.3148, 0.5778, 0.8214], ["Y", 0.9889, 0.7613, 0.5317], ["O", 0.979, 0.5555, 0.5177], ["O", 0.8933, 0.4019, 0.5873], ["Zr", 0.8343, 0.0983, 0.7141], ["Zr", 0.542, 0.5635, 0.5723], ["Y", 0.4577, 0.5836, 0.9479], ["O", 0.3821, 0.3551, 0.8706], ["Zr", 0.8313, 0.2682, 0.8775], ["Y", 0.7215, 0.8651, 0.7937], ["O", 0.0533, 0.2777, 0.7104], ["O", 0.3425, 0.8377, 0.5908], ["Zr", 0.2076, 0.3969, 0.6326], ["O", 0.139, 0.4782, 0.8877], ["Y", 0.2186, 0.0127, 0.7761], ["Y", 0.2444, 0.3539, 0.9238], ["O", 0.134, 0.682, 0.4862], ["O", 0.0975, 0.2715, 0.9542], ["Y", 0.0135, 0.5337, 0.5843]]}, "structure_after_r2scan": {"lattice_angstrom": [[12.272, 0.0, 0.0], [0.0, 12.272, 0.0], [0.0, 0.0, 32.803]], "sites_fractional": [["Ga", 0.0388, 0.0152, 0.4705], ["Ga", 0.2072, 0.2217, 0.4672], ["Ga", 0.0371, 0.564, 0.4682], ["Ga", 0.2486, 0.75, 0.4625], ["Ga", 0.4466, 0.9502, 0.4666], ["Ga", 0.753, 0.2353, 0.4775], ["Ga", 0.5351, 0.5054, 0.4713], ["Ga", 0.7246, 0.7227, 0.4693], ["Sb", 0.1179, 0.3851, 0.425], ["Sb", 0.3645, 0.1194, 0.4246], ["Sb", 0.1298, 0.8803, 0.4171], ["Sb", 0.3814, 0.6131, 0.4243], ["Sb", 0.6271, 0.3565, 0.4242], ["Sb", 0.8835, 0.1236, 0.4268], ["Sb", 0.6154, 0.8683, 0.4241], ["Sb", 0.8735, 0.6298, 0.4191], ["Ga", 0.996, 0.2533, 0.3763], ["Ga", 0.2523, 0.003, 0.372], ["Ga", 0.9988, 0.7531, 0.3733], ["Ga", 0.2518, 0.4967, 0.3756], ["Ga", 0.4955, 0.2462, 0.3757], ["Ga", 0.7507, 0.9996, 0.378], ["Ga", 0.4972, 0.7446, 0.3749], ["Ga", 0.748, 0.4923, 0.3759], ["Sb", 0.125, 0.125, 0.3273], ["Sb", 0.375, 0.375, 0.3273], ["Sb", 0.125, 0.625, 0.3273], ["Sb", 0.375, 0.875, 0.3273], ["Sb", 0.625, 0.125, 0.3273], ["Sb", 0.875, 0.375, 0.3273], ["Sb", 0.625, 0.625, 0.3273], ["Sb", 0.875, 0.875, 0.3273], ["Ga", 0.0, 0.0, 0.2806], ["Ga", 0.25, 0.25, 0.2806], ["Ga", 0.0, 0.5, 0.2806], ["Ga", 0.25, 0.75, 0.2806], ["Ga", 0.5, 0.0, 0.2806], ["Ga", 0.75, 0.25, 0.2806], ["Ga", 0.5, 0.5, 0.2806], ["Ga", 0.75, 0.75, 0.2806], ["Sb", 0.125, 0.375, 0.2338], ["Sb", 0.375, 0.125, 0.2338], ["Sb", 0.125, 0.875, 0.2338], ["Sb", 0.375, 0.625, 0.2338], ["Sb", 0.625, 0.375, 0.2338], ["Sb", 0.875, 0.125, 0.2338], ["Sb", 0.625, 0.875, 0.2338], ["Sb", 0.875, 0.625, 0.2338], ["Ga", 0.0, 0.25, 0.1871], ["Ga", 0.25, 0.0, 0.1871], ["Ga", 0.0, 0.75, 0.1871], ["Ga", 0.25, 0.5, 0.1871], ["Ga", 0.5, 0.25, 0.1871], ["Ga", 0.75, 0.0, 0.1871], ["Ga", 0.5, 0.75, 0.1871], ["Ga", 0.75, 0.5, 0.1871], ["Sb", 0.125, 0.125, 0.1403], ["Sb", 0.375, 0.375, 0.1403], ["Sb", 0.125, 0.625, 0.1403], ["Sb", 0.375, 0.875, 0.1403], ["Sb", 0.625, 0.125, 0.1403], ["Sb", 0.875, 0.375, 0.1403], ["Sb", 0.625, 0.625, 0.1403], ["Sb", 0.875, 0.875, 0.1403], ["Ga", 0.0067, 0.9931, 0.0944], ["Ga", 0.2498, 0.2544, 0.0914], ["Ga", 0.0019, 0.5007, 0.0957], ["Ga", 0.2463, 0.7552, 0.0936], ["Ga", 0.4987, 0.0056, 0.0921], ["Ga", 0.7516, 0.2452, 0.0891], ["Ga", 0.499, 0.5003, 0.09], ["Ga", 0.7411, 0.7531, 0.0936], ["Sb", 0.1345, 0.397, 0.0456], ["Sb", 0.3653, 0.122, 0.0425], ["Sb", 0.1229, 0.8729, 0.0441], ["Sb", 0.3734, 0.6451, 0.0433], ["Sb", 0.6216, 0.372, 0.0391], ["Sb", 0.8962, 0.1131, 0.0435], ["Sb", 0.6286, 0.8854, 0.0439], ["Sb", 0.8723, 0.6236, 0.0527], ["Ga", 0.0095, 0.2756, 0.9997], ["Ga", 0.2482, 0.9883, 0.9935], ["Ga", 0.9877, 0.7439, 0.0027], ["Ga", 0.2081, 0.5667, 0.9965], ["Ga", 0.4842, 0.2378, 0.9914], ["Ga", 0.7996, 0.9458, 0.9958], ["Ga", 0.4678, 0.8127, 0.9966], ["Ga", 0.8048, 0.4668, 0.0045], ["Y", 0.4063, 0.511, 0.6888], ["O", 0.3536, 0.8407, 0.4882], ["Zr", 0.5943, 0.0458, 0.562], ["O", 0.2522, 0.2901, 0.5142], ["O", 0.9684, 0.2061, 0.8471], ["Y", 0.9953, 0.5541, 0.9229], ["O", 0.3558, 0.8927, 0.9725], ["O", 0.5902, 0.7165, 0.5721], ["Y", 0.4573, 0.9324, 0.817], ["Y", 0.2537, 0.6224, 0.8785], ["O", 0.1046, 0.243, 0.616], ["Y", 0.0569, 0.1261, 0.9084], ["O", 0.6812, 0.0257, 0.6936], ["Y", 0.8308, 0.8295, 0.904], ["Y", 0.9879, 0.8693, 0.7319], ["O", 0.8748, 0.7154, 0.7393], ["O", 0.6229, 0.7872, 0.7361], ["O", 0.3733, 0.1114, 0.668], ["Y", 0.6608, 0.3915, 0.6936], ["O", 0.7194, 0.3188, 0.9224], ["O", 0.6459, 0.5988, 0.4895], ["O", 0.8368, 0.9604, 0.7603], ["O", 0.8634, 0.7979, 0.8271], ["O", 0.9878, 0.7865, 0.6692], ["O", 0.4386, 0.5463, 0.6217], ["Y", 0.935, 0.2904, 0.6364], ["Y", 0.7587, 0.1982, 0.9678], ["O", 0.1867, 0.3757, 0.7976], ["O", 0.868, 0.3316, 0.9956], ["Y", 0.8795, 0.3421, 0.742], ["O", 0.5146, 0.1556, 0.8649], ["O", 0.2061, 0.7929, 0.8793], ["O", 0.4037, 0.3162, 0.9541], ["O", 0.568, 0.4825, 0.9197], ["Zr", 0.3477, 0.9714, 0.627], ["O", 0.7674, 0.5518, 0.8428], ["O", 0.3413, 0.8942, 0.7698], ["O", 0.2441, 0.302, 0.6804], ["Y", 0.3744, 0.4211, 0.8066], ["O", 0.9599, 0.0405, 0.693], ["Y", 0.0502, 0.3716, 0.8419], ["O", 0.5094, 0.951, 0.6028], ["O", 0.9224, 0.4352, 0.795], ["O", 0.7495, 0.1233, 0.8541], ["O", 0.4111, 0.8806, 0.6743], ["O", 0.0893, 0.7108, 0.5861], ["O", 0.1688, 0.9907, 0.6305], ["Y", 0.2826, 0.8104, 0.7132], ["Y", 0.5913, 0.8823, 0.6799], ["Y", 0.0796, 0.6239, 0.6834], ["O", 0.9669, 0.9682, 0.8783], ["Zr", 0.7402, 0.6535, 0.7108], ["O", 0.3102, 0.3276, 0.5921], ["Y", 0.7355, 0.5154, 0.9053], ["O", 0.7227, 0.1389, 0.5229], ["Y", 0.5379, 0.3116, 0.9046], ["O", 0.8035, 0.5001, 0.7018], ["Y", 0.8697, 0.0276, 0.557], ["Y", 0.4435, 0.8156, 0.5494], ["Zr", 0.1665, 0.3459, 0.7365], ["O", 0.5782, 0.171, 0.9532], ["Y", 0.7378, 0.2909, 0.5681], ["O", 0.8882, 0.181, 0.9246], ["O", 0.3787, 0.6402, 0.55], ["O", 0.2397, 0.5358, 0.6594], ["O", 0.8621, 0.6421, 0.5816], ["Y", 0.9019, 0.0489, 0.82], ["O", 0.3371, 0.4018, 0.74], ["O", 0.9629, 0.7084, 0.8977], ["O", 0.493, 0.3302, 0.6779], ["O", 0.6766, 0.3356, 0.8442], ["O", 0.7206, 0.9505, 0.5741], ["Y", 0.0436, 0.816, 0.8493], ["O", 0.4777, 0.9148, 0.8883], ["O", 0.5851, 0.1948, 0.5892], ["Y", 0.3889, 0.2282, 0.7218], ["O", 0.7784, 0.3587, 0.5081], ["Y", 0.5162, 0.6611, 0.7675], ["O", 0.1856, 0.2283, 0.8773], ["O", 0.5101, 0.9741, 0.5173], ["O", 0.9097, 0.4137, 0.8852], ["O", 0.3609, 0.6498, 0.7321], ["O", 0.3017, 0.0159, 0.8425], ["O", 0.6856, 0.8887, 0.8696], ["O", 0.7014, 0.696, 0.9046], ["Y", 0.2043, 0.1778, 0.564], ["O", 0.8641, 0.1731, 0.5932], ["O", 0.7089, 0.7542, 0.6592], ["O", 0.2237, 0.1695, 0.7467], ["O", 0.8011, 0.742, 0.5166], ["O", 0.6035, 0.0073, 0.7955], ["O", 0.1592, 0.9544, 0.7183], ["O", 0.1813, 0.4987, 0.5787], ["Zr", 0.5626, 0.7641, 0.8872], ["Y", 0.3084, 0.4407, 0.5378], ["Y", 0.7835, 0.5344, 0.5312], ["O", 0.444, 0.2313, 0.7879], ["Zr", 0.0743, 0.8451, 0.6249], ["O", 0.1019, 0.4956, 0.7306], ["O", 0.9752, 0.9381, 0.5114], ["O", 0.686, 0.3495, 0.7569], ["Y", 0.1308, 0.1084, 0.6848], ["O", 0.5792, 0.5549, 0.7072], ["O", 0.745, 0.0035, 0.9481], ["Zr", 0.6814, 0.4648, 0.803], ["O", 0.0658, 0.6493, 0.8199], ["O", 0.4236, 0.664, 0.8921], ["Y", 0.3015, 0.9197, 0.905], ["O", 0.5276, 0.5056, 0.8019], ["O", 0.0815, 0.6369, 0.9771], ["O", 0.196, 0.7519, 0.6556], ["O", 0.1927, 0.0249, 0.9422], ["O", 0.2795, 0.5349, 0.9469], ["Y", 0.1834, 0.6008, 0.7751], ["O", 0.822, 0.1768, 0.7692], ["O", 0.6591, 0.4675, 0.5747], ["O", 0.9365, 0.8752, 0.5879], ["O", 0.8423, 0.5379, 0.9573], ["O", 0.8885, 0.835, 0.9745], ["O", 0.1268, 0.1179, 0.4978], ["Y", 0.6317, 0.1848, 0.8048], ["O", 0.4783, 0.4612, 0.5213], ["Y", 0.2669, 0.6566, 0.6038], ["O", 0.0375, 0.456, 0.6442], ["O", 0.7073, 0.6141, 0.7722], ["O", 0.0501, 0.9441, 0.7965], ["O", 0.1252, 0.7297, 0.7361], ["Y", 0.7556, 0.7759, 0.594], ["O", 0.8015, 0.2572, 0.6855], ["Y", 0.8889, 0.6278, 0.8019], ["O", 0.5308, 0.7436, 0.9536], ["Y", 0.3456, 0.1888, 0.8447], ["Y", 0.6246, 0.037, 0.8974], ["Y", 0.4362, 0.2296, 0.6228], ["O", 0.3475, 0.1012, 0.5848], ["O", 0.5436, 0.773, 0.8214], ["O", 0.3104, 0.5808, 0.8195], ["Y", 0.9772, 0.7605, 0.5322], ["O", 0.9668, 0.5545, 0.5176], ["O", 0.8753, 0.3991, 0.5883], ["Zr", 0.815, 0.088, 0.7156], ["Zr", 0.5272, 0.5658, 0.5723], ["Y", 0.4558, 0.5809, 0.9489], ["O", 0.3773, 0.3532, 0.8703], ["Zr", 0.826, 0.2685, 0.8776], ["Y", 0.712, 0.8543, 0.7941], ["O", 0.0308, 0.2702, 0.7121], ["O", 0.3131, 0.8373, 0.591], ["Zr", 0.1898, 0.3924, 0.632], ["O", 0.136, 0.4757, 0.8889], ["Y", 0.2075, 0.0077, 0.7791], ["Y", 0.2419, 0.3498, 0.9233], ["O", 0.1245, 0.6832, 0.4869], ["O", 0.0955, 0.2639, 0.954], ["Y", 0.9976, 0.5305, 0.5841]]}, "definitions": "The barrier for holes is the channel's valence edge less the insulator's, and that for electrons is the insulator's conduction edge less the channel's. By our own rule, the glass's valence edge passes over one filled level for every 20 anions, which in oxides usually puts it 0.2 to 0.7 eV under the highest, and with nitrogen can put it further. Its conduction edge passes over up to as many empty levels that are spread over fewer than ten atoms.", "run_times": ["r²SCAN and HSE06 on the channel's crystal in our DFT code (8 atoms): 64 s on 16 vCPUs (AMD EPYC).", "melt, quench and vibrations of the glass with PET-MAD, 6 runs (104 atoms): 812 to 2,100 s each on 4 vCPUs (AMD EPYC, Intel Xeon).", "r²SCAN relaxation of the glass in our DFT code, 6 runs (104 atoms): 89 to 534 s each on 16 vCPUs (AMD EPYC).", "levels of the glass in our DFT code, once with HSE06 and twice with dielectric-dependent PBE0, 6 runs (104 atoms): 220 to 393 s each on 16 vCPUs (AMD EPYC).", "melt and quench of the insulator on the channel with PET-MAD, 10 runs (243 atoms): 557 to 1,540 s each on 16 vCPUs (AMD EPYC, Intel Xeon).", "r²SCAN relaxation of the stack in our DFT code, 10 runs (243 atoms): 307 to 1,612 s each on 16 vCPUs (AMD EPYC, Intel Xeon)."]}